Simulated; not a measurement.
{"formula": "Rh2CrSn", "space_group": "I4/mmm", "property": "Bader charges", "method": {"name": "r²SCAN, with Bader's analysis of the density", "program": "our DFT code", "known_error": "In our tests on over 100 crystals, our DFT code's and VASP's mean charges of an element differed by 0.01 e in the median, and by about 0.3 e at most, in perchlorates, where our DFT code's match a calculation with all the electrons."}, "notes": ["A Bader charge is not an oxidation state: in a salt it's usually smaller, and in an alloy it also counts how the atoms share the space.", "Our own script averages the atoms' charges, and gives any maximum of the density on a bond between two like atoms of a non-metal or metalloid to those atoms.", "Electrons between the atoms, as in an electride, count as an atom's unless the density has a maximum there.", "The values leave out spin–orbit coupling.", "The remaining notes are on the crystal's structure and ground state.", "r²SCAN can give a metal moments that are too large, or that the real one lacks, and can choose the wrong order."], "structure": {"cell": {"a": 4.108, "c": 7.174}, "sites": [["Rh", "4d", 0, 0.5, 0.25], ["Cr", "2a", 0, 0, 0], ["Sn", "2b", 0, 0, 0.5]], "relaxed_in": "r²SCAN", "starting_structure": "a calculated one from the Materials Project"}, "values": {"mean_charges_e": {"Rh": -0.75, "Cr": 0.92, "Sn": 0.57}, "mean_basin_volumes_Å3": {"Rh": 17.3, "Cr": 10.6, "Sn": 15.4}}, "ground_state": {"method": "r²SCAN", "program": "our DFT code", "energy_above_hull_meV_per_atom": 0, "magnetic_order": "antiferromagnetic"}, "run_times": {"this_property": ["Our DFT code, r²SCAN single point with Bader charges (8 atoms, 720 k-points, spin-polarised): 18 s on 4 vCPUs (AMD EPYC)."]}}